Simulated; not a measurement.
{"formula": "KAg2Br4", "space_group": "C2/c", "property": "orbital make-up of the electronic states", "method": {"name": "r²SCAN+rVV10, with Löwdin's projections of the states", "program": "our DFT code", "known_error": "In our tests on 61 crystals, our DFT code and VASP agreed within 0.05 eV on a centre and 1 point on a share nine times in ten, but another choice of orbitals often changes a share by 10 to 60% of itself, and typically moves a centre by 0.1 eV, or by 0.3 for an early metal's d and 0.7 for a metal's p."}, "notes": ["Our DFT code projects the states on free atoms' orbitals, made orthogonal by Löwdin's method, and our own script averages over energy, so counts and shares are approximate.", "A shell's centre is the mean energy of the middle 80% of its filled states, over all its element's atoms, and its marks are the means around their 10% and 90% points. Its count includes its share of the bonds, so a formally empty shell has one too.", "Energies are from the Fermi level, and states are counted down to −12 eV, or −17 for K 3p and Br 4p. A shell may have gaps between its marks, so its centre is a mean and needn't be a level. Weight in a distant band can pull a mark far out, and the centre too.", "Densities of states are of both spins, and are converged to about 5%, except beside narrow peaks and in dips. Those at the Fermi level are averaged over about 0.1 eV, so beside a steep edge they take in its tail.", "The empty d shell of K isn't projected on, though those of Ca, Sr and Ba are. So the other atoms' figures take in part of that weight, and can read up to about a fifth higher than they would beside one of those three.", "The rest of the states lies in shells that aren't named, such as most elements' outer s, or in no orbital, as between the atoms. Most metals' empty p shells aren't projected on, so their neighbours' counts and shares take in part of that weight.", "These states are calculated without spin–orbit coupling, which would split Br 4p.", "The remaining notes are on the crystal's structure and ground state.", "Without a U, r²SCAN+rVV10 can turn an insulating oxide or halide with moments into a metal.", "r²SCAN+rVV10 can give a metal moments that are too large, or that the real one lacks, and can choose the wrong order."], "caution": "The crystal's structure or ground state is in some doubt; see the notes after the results.", "values": {"filled_shells": {"K 3p": {"electrons_per_atom": 6.0, "centre_eV": -12.94, "lower_mark_eV": -13.0, "upper_mark_eV": -12.9}, "Ag 4d": {"electrons_per_atom": 9.8, "centre_eV": -3.07, "lower_mark_eV": -4.5, "upper_mark_eV": -1.2}, "Br 4p": {"electrons_per_atom": 5.5, "centre_eV": -2.44, "lower_mark_eV": -4.3, "upper_mark_eV": -0.7}}, "states_at_the_fermi_level_per_eV_per_atom": 0.68, "mean_states_per_eV_per_atom_in_ranges_from_the_fermi_level": {"−1.5 to 0 eV": 0.78, "−0.3 to 0 eV": 0.56, "0 to 0.3 eV": 0.47, "0 to 1.5 eV": 0.093}, "shares_at_the_fermi_level_percent": {"Br 4p": 68, "Ag 4d": 30, "the rest": 1}, "states_at_the_fermi_level_per_eV_per_atom_of_its_element": {"Ag 4d": 0.72, "Br 4p": 0.81}}, "structure": {"cell": {"a": 10.164, "b": 10.729, "c": 8.28, "beta": 114.18}, "sites": [["K", "4e", 0, 0.4779, 0.25], ["Ag", "4a", 0, 0, 0], ["Ag", "4c", 0.25, 0.25, 0], ["Br", "8f", 0.0124, 0.2548, 0.5199], ["Br", "8f", 0.2184, 0.0158, 0.8844]], "relaxed_in": "r²SCAN+rVV10", "starting_structure": "a calculated one from the Alexandria database"}, "ground_state": {"method": "r²SCAN+rVV10", "program": "our DFT code", "energy_above_hull_meV_per_atom": 68, "magnetic_order": "antiferromagnetic", "kind_of_order_is_decided_in_this_method": false}, "notes_on_the_results": {"notes": ["Within 1.5 eV of the Fermi level the density of states, per eV and atom and averaged over about 0.1 eV, is highest (1.37) at −1.45 eV. Within 1.5 eV of the Fermi level it is lowest (0.000) at the upper end of that range.", "The remaining notes are on the crystal's structure and ground state.", "The magnetic order is undecided, since the lowest states are too close to rank with confidence."]}, "run_times": {"this_property": ["Our DFT code, r²SCAN+rVV10 single point with density of states (28 atoms, 80 k-points, 378-point k-mesh for the density of states, spin-polarised): 8.2 min on 16 vCPUs (Intel Xeon)."]}}